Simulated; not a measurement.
{"formula": "Fe19Si12O48", "space_group": "P-1", "property": "electric field gradients and quadrupole couplings", "method": {"name": "r²SCAN+U (U = 2.5 eV on Fe)", "program": "dft", "known_error": "In our tests on 74 crystals, none a known magnet or with a U, 83 quadrupole couplings lay typically 10% from the measured ones, but small ones can be far off, and in four salts with nearly degenerate d orbitals Fe's Mössbauer splittings were mostly 1.6 to 3 times too large."}, "notes": ["The gradients are for atoms at rest. Vzz is the tensor's principal value of largest size. A coupling is the size of eQVzz/h, for the isotope's tabulated quadrupole moment Q (Stone, IAEA, INDC(NDS)-0833, 2021). A site's number counts its element's sites in the structure's order.", "The gradients are those of the magnetic state, whose order, uneven filling of the orbitals or slight distortion can give a site a gradient or an asymmetry that the structure's symmetry forbids. Where it makes a site's atoms differ, the largest is given. An NQR line leaves out the hyperfine field of that order, which would split it.", "The remaining notes are on the crystal's structure and ground state.", "In our tests on oxides, the gap in r²SCAN with a U missed measured ones by 0.5 eV on average, and was about as often too wide as too narrow.", "r²SCAN+U can choose the wrong magnetic order, or give one to a crystal that really has none."], "caution": "Some of these results are doubtful; see the notes after them.", "structure": {"cell": {"a": 7.58, "b": 11.308, "c": 11.333, "alpha": 68.41, "beta": 74.8, "gamma": 81.65}, "sites": [["Fe", "1a", 0, 0, 0], ["Fe", "2i", 0.0705, 0.3257, 0.2724], ["Fe", "2i", 0.071, 0.3276, 0.7757], ["Fe", "2i", 0.2577, 0.0105, 0.2239], ["Fe", "2i", 0.2646, 0.0053, 0.7271], ["Fe", "2i", 0.3173, 0.8361, 0.5058], ["Fe", "2i", 0.3209, 0.3415, 0.4954], ["Fe", "2i", 0.3309, 0.3375, -0.0012], ["Fe", "2i", 0.3993, 0.6634, 0.2714], ["Fe", "2i", 0.413, 0.6642, 0.7815], ["Si", "2i", 0.0144, 0.7641, 0.4021], ["Si", "2i", 0.0517, 0.8038, 0.9024], ["Si", "2i", 0.2758, 0.5315, 0.1004], ["Si", "2i", 0.3243, 0.5681, 0.5979], ["Si", "2i", 0.3365, 0.096, 0.4078], ["Si", "2i", 0.3856, 0.1353, 0.9029], ["O", "2i", 0.0195, 0.0442, 0.169], ["O", "2i", 0.0303, 0.794, 0.0525], ["O", "2i", 0.0608, 0.2998, 0.1088], ["O", "2i", 0.0611, 0.528, 0.1825], ["O", "2i", 0.0811, 0.3171, 0.4482], ["O", "2i", 0.1298, 0.6742, 0.3192], ["O", "2i", 0.1353, 0.8746, 0.3919], ["O", "2i", 0.1611, 0.191, 0.6698], ["O", "2i", 0.185, 0.1454, 0.3188], ["O", "2i", 0.2039, 0.6668, 0.6691], ["O", "2i", 0.2172, 0.452, 0.606], ["O", "2i", 0.2619, 0.8153, 0.8166], ["O", "2i", 0.2583, 0.0014, 0.5557], ["O", "2i", 0.2681, 0.0331, 0.8927], ["O", "2i", 0.2994, 0.5338, 0.9542], ["O", "2i", 0.321, 0.2868, 0.8274], ["O", "2i", 0.3345, 0.3804, 0.1786], ["O", "2i", 0.3654, 0.1301, 0.0515], ["O", "2i", 0.3945, 0.6336, 0.1104], ["O", "2i", 0.4024, 0.8627, 0.1804], ["O", "2i", 0.4085, 0.6656, 0.4491], ["O", "2i", 0.4525, 0.2049, 0.4109], ["O", "2i", 0.4603, 0.9983, 0.3326], ["O", "2i", 0.4949, 0.4788, 0.3381]], "relaxed_in": "r²SCAN+U (U = 2.5 eV on Fe)", "starting_structure": "a calculated one from the Materials Project"}, "values": {"sites": {"Fe1": {"Vzz_1e21_V_per_m2": 16.4, "asymmetry": 0.18}, "Fe2": {"Vzz_1e21_V_per_m2": 4.48, "asymmetry": 0.45}, "Fe3": {"Vzz_1e21_V_per_m2": 4.54, "asymmetry": 0.17}, "Fe4": {"Vzz_1e21_V_per_m2": 4.36, "asymmetry": 0.36}, "Fe5": {"Vzz_1e21_V_per_m2": 4.63, "asymmetry": 0.44}, "Fe6": {"Vzz_1e21_V_per_m2": 15.7, "asymmetry": 0.24}, "Fe7": {"Vzz_1e21_V_per_m2": 15.7, "asymmetry": 0.09}, "Fe8": {"Vzz_1e21_V_per_m2": 16.5, "asymmetry": 0.32}, "Fe9": {"Vzz_1e21_V_per_m2": 3.94, "asymmetry": 0.09}, "Fe10": {"Vzz_1e21_V_per_m2": 16.6, "asymmetry": 0.69}, "Si1": {"Vzz_1e21_V_per_m2": 2.35, "asymmetry": 0.38}, "Si2": {"Vzz_1e21_V_per_m2": 3.09, "asymmetry": 0.32}, "Si3": {"Vzz_1e21_V_per_m2": 2.8, "asymmetry": 0.44}, "Si4": {"Vzz_1e21_V_per_m2": -2.05, "asymmetry": 0.59}, "Si5": {"Vzz_1e21_V_per_m2": 2.54, "asymmetry": 0.69}, "Si6": {"Vzz_1e21_V_per_m2": 2.5, "asymmetry": 0.26}, "O1": {"Vzz_1e21_V_per_m2": -3.14, "asymmetry": 0.67, "Vzz_axis": "at 90° to its shortest bond (to Si)", "isotope": "17O", "quadrupole_coupling_size_MHz": 1.95, "highest_NQR_line_MHz": 0.543}, "O2": {"Vzz_1e21_V_per_m2": -5.48, "asymmetry": 0.9, "Vzz_axis": "at 83° to its shortest bond (to Si)", "isotope": "17O", "quadrupole_coupling_size_MHz": 3.39, "highest_NQR_line_MHz": 0.913}, "O3": {"Vzz_1e21_V_per_m2": -5.52, "asymmetry": 0.88, "Vzz_axis": "at 82° to its shortest bond (to Si)", "isotope": "17O", "quadrupole_coupling_size_MHz": 3.42, "highest_NQR_line_MHz": 0.921}, "O4": {"Vzz_1e21_V_per_m2": -6.15, "asymmetry": 0.24, "Vzz_axis": "at 86° to its shortest bond (to Si)", "isotope": "17O", "quadrupole_coupling_size_MHz": 3.8, "highest_NQR_line_MHz": 1.13}, "O5": {"Vzz_1e21_V_per_m2": -5.21, "asymmetry": 0.87, "Vzz_axis": "at 83° to its shortest bond (to Si)", "isotope": "17O", "quadrupole_coupling_size_MHz": 3.22, "highest_NQR_line_MHz": 0.871}, "O6": {"Vzz_1e21_V_per_m2": -5.85, "asymmetry": 0.3, "Vzz_axis": "at 82° to its shortest bond (to Si)", "isotope": "17O", "quadrupole_coupling_size_MHz": 3.62, "highest_NQR_line_MHz": 1.07}, "O7": {"Vzz_1e21_V_per_m2": -6.19, "asymmetry": 0.7, "Vzz_axis": "at 82° to its shortest bond (to Si)", "isotope": "17O", "quadrupole_coupling_size_MHz": 3.83, "highest_NQR_line_MHz": 1.07}, "O8": {"Vzz_1e21_V_per_m2": -3.53, "asymmetry": 0.49, "Vzz_axis": "at 88° to its shortest bond (to Si)", "isotope": "17O", "quadrupole_coupling_size_MHz": 2.19, "highest_NQR_line_MHz": 0.629}, "O9": {"Vzz_1e21_V_per_m2": -6.04, "asymmetry": 0.16, "Vzz_axis": "at 87° to its shortest bond (to Si)", "isotope": "17O", "quadrupole_coupling_size_MHz": 3.74, "highest_NQR_line_MHz": 1.11}, "O10": {"Vzz_1e21_V_per_m2": 3.6, "asymmetry": 0.88, "Vzz_axis": "at 16° to its shortest bond (to Si)", "isotope": "17O", "quadrupole_coupling_size_MHz": 2.23, "highest_NQR_line_MHz": 0.6}, "O11": {"Vzz_1e21_V_per_m2": -6.18, "asymmetry": 0.76, "Vzz_axis": "at 82° to its shortest bond (to Si)", "isotope": "17O", "quadrupole_coupling_size_MHz": 3.82, "highest_NQR_line_MHz": 1.05}, "O12": {"Vzz_1e21_V_per_m2": -5.69, "asymmetry": 0.19, "Vzz_axis": "at 84° to its shortest bond (to Si)", "isotope": "17O", "quadrupole_coupling_size_MHz": 3.52, "highest_NQR_line_MHz": 1.05}, "O13": {"Vzz_1e21_V_per_m2": -5.3, "asymmetry": 0.81, "Vzz_axis": "at 81° to its shortest bond (to Si)", "isotope": "17O", "quadrupole_coupling_size_MHz": 3.28, "highest_NQR_line_MHz": 0.896}, "O14": {"Vzz_1e21_V_per_m2": -5.85, "asymmetry": 0.81, "Vzz_axis": "at 82° to its shortest bond (to Si)", "isotope": "17O", "quadrupole_coupling_size_MHz": 3.62, "highest_NQR_line_MHz": 0.987}, "O15": {"Vzz_1e21_V_per_m2": -4.79, "asymmetry": 0.68, "Vzz_axis": "at 82° to its shortest bond (to Si)", "isotope": "17O", "quadrupole_coupling_size_MHz": 2.97, "highest_NQR_line_MHz": 0.827}, "O16": {"Vzz_1e21_V_per_m2": -3.25, "asymmetry": 0.66, "Vzz_axis": "at 88° to its shortest bond (to Si)", "isotope": "17O", "quadrupole_coupling_size_MHz": 2.01, "highest_NQR_line_MHz": 0.563}, "O17": {"Vzz_1e21_V_per_m2": -2.87, "asymmetry": 0.16, "Vzz_axis": "at 88° to its shortest bond (to Si)", "isotope": "17O", "quadrupole_coupling_size_MHz": 1.78, "highest_NQR_line_MHz": 0.531}, "O18": {"Vzz_1e21_V_per_m2": -5.5, "asymmetry": 0.84, "Vzz_axis": "at 84° to its shortest bond (to Si)", "isotope": "17O", "quadrupole_coupling_size_MHz": 3.41, "highest_NQR_line_MHz": 0.924}, "O19": {"Vzz_1e21_V_per_m2": -5.62, "asymmetry": 0.9, "Vzz_axis": "at 82° to its shortest bond (to Si)", "isotope": "17O", "quadrupole_coupling_size_MHz": 3.48, "highest_NQR_line_MHz": 0.935}, "O20": {"Vzz_1e21_V_per_m2": -6.06, "asymmetry": 0.3, "Vzz_axis": "at 85° to its shortest bond (to Si)", "isotope": "17O", "quadrupole_coupling_size_MHz": 3.75, "highest_NQR_line_MHz": 1.11}, "O21": {"Vzz_1e21_V_per_m2": -3.96, "asymmetry": 0.88, "Vzz_axis": "at 90° to its shortest bond (to Si)", "isotope": "17O", "quadrupole_coupling_size_MHz": 2.45, "highest_NQR_line_MHz": 0.66}, "O22": {"Vzz_1e21_V_per_m2": 4.82, "asymmetry": 0.22, "Vzz_axis": "towards a neighbouring Si", "isotope": "17O", "quadrupole_coupling_size_MHz": 2.98, "highest_NQR_line_MHz": 0.887}, "O23": {"Vzz_1e21_V_per_m2": -3.46, "asymmetry": 0.78, "Vzz_axis": "at 86° to its shortest bond (to Si)", "isotope": "17O", "quadrupole_coupling_size_MHz": 2.14, "highest_NQR_line_MHz": 0.587}, "O24": {"Vzz_1e21_V_per_m2": 3.65, "asymmetry": 0.92, "Vzz_axis": "at 20° to its shortest bond (to Si)", "isotope": "17O", "quadrupole_coupling_size_MHz": 2.26, "highest_NQR_line_MHz": 0.606}}}, "ground_state": {"method": "r²SCAN+U", "program": "dft", "energy_above_hull_meV_per_atom": 41, "magnetic_order": "ferrimagnetic"}, "notes_on_the_results": {"notes": ["By Löwdin's projections, O11's p orbital along the axis of Vzz holds 1.82 electrons, and the two across it 1.70 each on average; O4's p orbital along the axis of Vzz holds 1.82 electrons, and the two across it 1.69 each on average; O7's p orbital along the axis of Vzz holds 1.82 electrons, and the two across it 1.70 each on average. These counts move charge from anions to cations, so they compare only between sites with like neighbours, and to about 0.03 electron. In our tests an imbalance of under 0.2 electron followed the gradient poorly.", "Where the asymmetry is near 1, Vzz's sign and axis say little.", "The remaining notes are on the crystal's structure and ground state.", "The electrons with a U may settle in several states, and this is the lowest that a search found in this cell."]}, "run_times": {"this_property": ["r²SCAN+U single point with electric field gradients (79 atoms, 60 k-points, spin-polarised): 15 min on 16 vCPUs (Intel Xeon).", "r²SCAN+U single point (79 atoms, 60 k-points, spin-polarised): 10 min on 32 vCPUs (Intel Xeon).", "Together these used 9.5 vCPU-hours."]}}